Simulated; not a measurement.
{"formula": "BaSi6ON8", "space_group": "Imm2", "property": "band gap's change with temperature", "method": {"name": "the non-adiabatic theory of Allen, Heine and Cardona, with r²SCAN's electrons and harmonic phonons from displaced atoms in a supercell, and a learned potential's thermal expansion", "program": "VASP 6.6.1, with our DFT code for the Born charges, the electronic permittivity and the expansion's effect on the gap; UPET 0.3.1 for the learned potentials; phonopy 4.13.0 to test the phonons; and our own scripts for the force constants, the longest polar waves, Fröhlich's estimate and the expansion", "known_error": "In our tests on tetrahedral group IV, III–V and II–VI semiconductors, 12 slopes near 300 K were typically 12% off measurement, mostly too gentle, and 15 zero-point shifts 40% off (most against the values in Miglio et al., arXiv:2011.12765), mostly too large in size, but other crystals may err far more: in LiH the method missed nearly all of the gap's measured fall from 0 to 300 K."}, "notes": ["Each shift, and each change of the cell, is from the static crystal, whose atoms are at rest. A band edge's shift is positive upward in energy. The edges' wave vectors are the ground state's, and a real or warm crystal may order its valleys otherwise. Excitons, spin–orbit coupling and the phonons' anharmonicity are left out.", "The thermal expansion is by the quasi-harmonic approximation to first order, in the learned potential PET-OMAD, on a structure that the potential relaxed and DFT didn't. Its strains are put on the cell that is given, and DFT gives their effect on the gap.", "Such potentials' expansions are typically 10 to 20% off measurement, and sometimes far more, and they often err on which axis expands more.", "The phonons were calculated in one supercell, of 64 atoms and with one wave vector for its electrons, and interpolated to a mesh of 16×16×16, with a correction for longer polar waves.", "A broadening of the levels by 20 meV leaves the polar phonons' part of the slope unsure by about 20%, and usually too steep.", "The interpolation has the atoms' dipoles but not their quadrupoles, which overstates the piezoelectric coupling to sound, and can steepen the gap's fall by a few hundredths of a meV/K.", "Fröhlich's binding, αħω, is what the field of the polar phonons alone would give a carrier at its band edge, and is only for comparison. Its mass is the square of the mean of √m over directions and over the edge's bands, a polar phonon's energy from the edge.", "A band edge's k is in the reciprocal vectors of the cell that is given.", "The gap at 300 K is the ground state's gap plus the shift, so it has that gap's error.", "The remaining notes are on the crystal's structure and ground state.", "The gap in r²SCAN is typically 20 to 30% too narrow, by our tests."], "structure": {"cell": {"a": 8.12, "b": 9.717, "c": 4.841}, "sites": [["Ba", "2a", 0, 0, 0], ["Si", "4d", 0, 0.339, 0.4615], ["Si", "8e", 0.1959, 0.3406, 0.9653], ["O", "2b", 0, 0.5, 0.379], ["N", "4c", 0.2282, 0, 0.4356], ["N", "4d", 0, 0.3121, 0.8111], ["N", "8e", 0.1747, 0.2776, 0.3037]], "relaxed_in": "r²SCAN", "starting_structure": "a calculated one from the Materials Project"}, "values": {"slope_at_300_K_meV_per_K": -0.7, "zero_point_shift_meV": -473, "shift_at_300_K_meV": -603, "change_from_0_to_300_K_meV": -130, "band_gap_at_300_K_in_r²SCAN_eV": 4.19, "by_vibrations_at_a_fixed_lattice": {"slope_at_300_K_meV_per_K": -0.7, "zero_point_shift_meV": -468, "shift_at_300_K_meV": -598}, "by_thermal_expansion": {"slope_at_300_K_meV_per_K": 0.0, "zero_point_shift_meV": -5, "shift_at_300_K_meV": -4}, "valence_edge_at_a_fixed_lattice": {"at": "the zone-boundary point k = (0, 1, 0)", "slope_at_300_K_meV_per_K": 0.37, "zero_point_shift_meV": 261, "shift_at_300_K_meV": 330}, "conduction_edge_at_a_fixed_lattice": {"at": "the zone-boundary point k = (0.5, 0, 0.5)", "slope_at_300_K_meV_per_K": -0.33, "zero_point_shift_meV": -206, "shift_at_300_K_meV": -268}, "frohlich_coupling": {"hole": 4.5, "electron": 3.0}, "frohlich_binding_meV": {"hole": 244, "electron": 161}, "frohlich_mass_m_e": {"hole": 2.3, "electron": 0.99}, "mean_electronic_permittivity": 4.0, "mean_static_permittivity": 11.6, "mean_polar_phonon_meV": 54, "mean_phonon_meV": 71, "rms_displacement_along_one_axis_pm": {"N": {"0 K": 5.1, "300 K": 6.9}, "O": {"0 K": 5.6, "300 K": 7.9}, "Si": {"0 K": 3.8, "300 K": 5.3}, "Ba": {"0 K": 4.2, "300 K": 10.5}}, "volume_change_in_a_learned_potential_percent": {"0 K": 0.63, "300 K": 0.38}, "axes_change_at_300_K_in_a_learned_potential_percent": {"a": 0.04, "b": 0.16, "c": 0.18}}, "ground_state": {"method": "r²SCAN", "program": "our DFT code", "energy_above_hull_meV_per_atom": 0, "band_gap_eV": 4.79, "magnetic_order": "none"}, "notes_on_the_results": {"notes": ["A second learned potential, PET-MAD, gives its own expansion, likewise of a structure that it relaxed, which moves the gap by −12 meV at 0 K and −15 meV at 300 K, with a slope of −0.015 meV/K.", "Halving that mesh moves the shifts at 0 and 300 K by 12 and 3 meV, and the slope by 0.06 meV/K.", "In VASP's runs for the vibrations, the gap between the wave vectors of the ground state's edges is 4.79 eV before any shift."]}, "run_times": {"this_property": ["Our DFT code, r²SCAN single point, 8 runs (16 atoms): from 8 s (45 k-points) to 34 s (256 k-points) on 4 vCPUs, summing to 3.2 min.", "Our DFT code, r²SCAN DFPT permittivity and Born charges with their ground state (16 atoms, 45 k-points, further k-points of its own for the field's response): 12 s on 16 vCPUs (AMD EPYC).", "The learned potential PET-OMAD, relaxation, and quasi-harmonic phonons in supercells (16-atom unit cell): 3.2 min on 4 vCPUs (AMD EPYC).", "Our DFT code, r²SCAN single point with band energies, 7 runs (16 atoms, 45 k-points, bands at 35 k-points): 8 to 21 s each on 4 vCPUs, summing to 2.0 min.", "The learned potential PET-MAD, relaxation, and quasi-harmonic phonons in supercells (16-atom unit cell): 4.2 min on 4 vCPUs (Intel Xeon).", "Our DFT code, r²SCAN single point with band energies, 6 runs (16 atoms, 45 k-points): from 6 s (bands at 7 k-points) to 17 s (bands at 25 k-points) on 4 vCPUs (AMD EPYC), summing to 62 s."]}}